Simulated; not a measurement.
{"material": "amorphous SiO₂/largely crystalline HfO₂ with an oxide layer of 75% Zr and 25% Ti", "family": "dipole layers between amorphous silica and largely crystalline hafnia", "design": {"dopant": "Zr", "codopant": "Ti", "share": 25}, "added_cations_1e14_per_cm2": {"Ti": 1.81, "Zr": 5.44}, "method": "Learned potentials made this structure. NEP89 quenched the two films, and PET-MAD relaxed them, and then, with every mass set to 25 u, melted the middle of the stack at 5000 K, held it at 3200 K for 4.5 ps, cooled it to 1400 K in 9 ps and then to 100 K, and relaxed it. r²SCAN at 500 eV (PAW, Γ point, dipole correction) then relaxed it for up to 12 steps, towards 0.12 eV/Å. Atoms tagged 0 stayed where the potentials put them, and those tagged 2 moved as one body. The undoped stacks' and crystalline oxides' values were calculated beforehand in the DFT code, with the same PAW files. A threshold shift is the vacuum step of a blank, which is the same stack with a layer of HfO₂, less this stack's.", "check_against_measurements": "This method missed its check: for six elements, differences between mean shifts were 0.32 V off, where 0.25 was allowed and predicting no change gives 0.44. That supports a large change's direction, and not its size. The other quantities are unchecked. Measured with Ti alone, in other stacks: about +0.25 V for 1 nm of its oxide (Maeng et al., Applied Physics Letters 96, 082905, 2010). No measured shift was compared for Zr.", "limits": "There is no silicon channel, gate metal or fixed charge, and the layer was put at the interface by hand. The potentials have no explicit long-range electrostatics. PET-MAD's energies favour large dipoles more than r²SCAN's do, so it probably exaggerates differences between layers. The slab's free faces can set its gap. The melt's height is fixed by an assumed volume for each oxide, which the added thickness mostly repeats.", "note": "This is one small glass. Its step scatters from glass to glass by 0.6 to 1.2 V, depending on the layer, so only the mean of many is a prediction. A state's shares are as the DFT code divides it among the atoms, and another division would give other shares.", "zero_of_the_shifts": "The blank only adds HfO₂ to HfO₂, which should shift nothing, yet its vacuum step lies 0.26 ± 0.05 V from that of the stack with no layer, for an unknown cause. So the zero of these shifts is unsure by about that much, and those from the blank were mostly more negative than the measured ones. This layer's mean shift is negative from the blank and positive from the stack with no layer, so the calculation doesn't show which way it moves a threshold.", "threshold_shift_of_all_cells_V": {"mean": -0.047, "standard_error": 0.061, "cells": 127, "mean_from_the_stack_with_no_layer": 0.218}, "r2SCAN": {"vacuum_step_hafnia_less_silica_eV": -0.344, "slab_gap_eV": 3.563, "highest_filled_state_shares": {"O": 0.95, "Si": 0.0, "Hf": 0.05, "Zr": 0.0, "Ti": 0.0}, "lowest_empty_state_shares": {"O": 0.24, "Si": 0.01, "Hf": 0.03, "Zr": 0.11, "Ti": 0.61}, "threshold_shift_V": -0.452, "largest_force_left_eV_per_angstrom": 0.103, "dopants": {"Ti": {"effective_coordination_number": 3.91, "oxygen_bond_angstrom": 1.814, "share_of_its_oxygens_on_Si": 0.25, "share_of_its_oxygens_on_Hf": 0.38}, "Zr": {"effective_coordination_number": 4.78, "oxygen_bond_angstrom": 2.045, "share_of_its_oxygens_on_Si": 0.28, "share_of_its_oxygens_on_Hf": 0.56}}, "Si_O_Si_bridges": 45, "oxygens_on_one_Si": 7, "O_O_bonds": 0}, "structure_from_the_learned_potentials": {"cell_angstrom": [10.5, 10.5, 29.0], "elements": "O Si O O Si O O O Si O O O Si Si O O Si O O Si Si Si O O O O O O O Si Si O O Si O Si Si O Si O O O O O O O Si O O Si O Si O Si O Si O O O Si O O O Si O O Si Si O O O O O O Hf O O Hf O Hf O Hf O O Hf O O O O O O Hf O O Hf Hf O O Hf O Hf O O O O O O Hf Hf Hf O Hf O Hf Hf O Hf O O O O Hf O O O Hf Hf O O Hf O O O Hf O O Hf O O O Hf O O O O Zr O O O O O Zr O O O Ti Zr O Zr O O Zr O Ti O O Zr O", "tags": "111010011110011110000000011011011100110100001000111110100110100100001011222122221211212122112121111122112111112221121122112212211222121112221221111111111111111111111111", "positions_angstrom": [[8.524, 9.366, 13.332], [9.618, 9.6, 12.165], [5.938, 6.117, 9.081], [5.727, 4.44, 7.289], [1.684, 8.131, 11.612], [9.86, 3.636, 5.89], [4.069, 10.345, 7.628], [7.387, 7.835, 10.312], [0.819, 1.513, 11.654], [6.875, 3.878, 9.67], [6.257, 10.378, 15.347], [3.89, 1.062, 5.286], [5.192, 7.603, 6.074], [5.98, 1.126, 10.809], [0.839, 4.835, 10.06], [3.168, 5.883, 9.212], [1.552, 6.105, 9.297], [2.062, 2.992, 5.638], [9.553, 6.292, 6.048], [6.739, 4.906, 8.447], [4.602, 10.347, 6.083], [10.162, 10.208, 6.516], [0.714, 2.523, 7.826], [4.682, 3.587, 5.202], [3.867, 2.398, 7.544], [7.329, 1.91, 11.257], [2.275, 1.154, 12.275], [0.279, 1.008, 5.718], [8.939, 2.262, 9.209], [8.458, 8.641, 9.384], [3.622, 2.554, 5.925], [1.222, 7.349, 10.259], [4.698, 1.526, 11.753], [5.993, 8.401, 10.945], [6.201, 0.14, 6.251], [4.479, 6.776, 8.917], [9.644, 5.283, 13.97], [0.732, 1.278, 10.111], [4.22, 1.172, 8.57], [3.344, 0.803, 9.876], [7.399, 4.626, 5.314], [4.439, 8.884, 5.376], [8.222, 4.952, 7.761], [5.248, 6.187, 5.279], [5.694, 1.434, 9.23], [1.017, 6.368, 7.755], [5.783, 4.693, 5.697], [9.318, 7.638, 8.383], [8.209, 5.9, 13.534], [0.065, 4.433, 11.43], [2.386, 9.447, 11.043], [3.397, 0.173, 11.449], [10.172, 0.684, 12.465], [8.778, 4.847, 6.214], [6.123, 10.019, 10.963], [7.301, 9.563, 6.753], [8.658, 9.953, 5.974], [0.702, 3.056, 12.057], [0.338, 8.589, 12.413], [10.303, 7.266, 7.139], [4.936, 2.457, 14.612], [10.142, 0.188, 8.07], [4.367, 7.405, 7.444], [8.057, 3.03, 10.326], [7.586, 9.566, 8.356], [0.325, 8.695, 6.485], [10.347, 1.604, 8.837], [0.586, 2.57, 6.21], [9.023, 4.045, 11.119], [6.732, 8.081, 6.351], [9.228, 9.513, 10.567], [4.687, 7.942, 10.079], [8.739, 9.414, 21.784], [5.24, 6.691, 21.983], [1.74, 8.165, 23.369], [6.767, 2.468, 16.967], [3.481, 1.769, 23.793], [10.486, 0.328, 22.263], [5.233, 4.161, 21.786], [10.486, 5.577, 22.27], [8.701, 8.201, 16.538], [5.242, 8.164, 23.374], [2.556, 7.557, 18.883], [3.242, 4.846, 18.0], [6.987, 0.327, 22.27], [3.57, 10.301, 15.589], [6.985, 1.766, 23.798], [6.87, 5.258, 20.11], [10.49, 9.46, 23.736], [1.737, 6.69, 21.981], [3.537, 5.52, 20.26], [8.726, 4.806, 19.563], [1.736, 1.441, 21.977], [8.598, 0.115, 17.795], [8.734, 2.913, 23.374], [3.218, 1.5, 18.816], [0.767, 5.222, 17.748], [0.625, 0.007, 15.238], [5.052, 4.612, 19.388], [10.288, 8.248, 18.906], [1.734, 2.912, 23.37], [6.993, 9.46, 23.746], [0.122, 5.502, 12.635], [3.41, 2.266, 16.939], [3.489, 7.021, 23.793], [4.512, 2.777, 19.522], [3.45, 10.348, 20.11], [3.528, 6.813, 17.259], [8.645, 1.996, 17.28], [1.535, 9.133, 19.605], [10.486, 1.766, 23.794], [3.487, 5.577, 22.268], [8.738, 6.691, 21.982], [1.928, 3.685, 16.678], [1.776, 4.764, 19.547], [8.736, 1.444, 21.981], [5.24, 1.462, 16.296], [1.541, 8.004, 16.506], [3.492, 9.463, 23.744], [10.491, 7.018, 23.797], [2.607, 5.32, 15.636], [8.785, 9.625, 19.538], [5.245, 9.411, 21.788], [5.237, 1.44, 21.984], [5.512, 5.787, 17.672], [8.74, 8.164, 23.371], [6.986, 5.576, 22.271], [10.496, 5.493, 20.198], [4.96, 0.465, 18.118], [3.486, 0.327, 22.267], [6.977, 4.209, 23.748], [1.743, 9.412, 21.783], [8.878, 3.029, 18.933], [5.234, 2.915, 23.372], [7.0, 0.106, 20.14], [0.012, 0.011, 20.168], [5.411, 9.567, 19.458], [8.728, 4.163, 21.79], [6.991, 7.017, 23.798], [1.734, 4.162, 21.787], [6.878, 7.268, 17.421], [10.479, 4.209, 23.744], [3.482, 4.212, 23.744], [5.354, 5.57, 14.018], [5.003, 8.246, 17.831], [4.792, 9.17, 14.458], [8.484, 5.998, 17.921], [1.712, 2.911, 18.867], [9.531, 3.69, 14.174], [8.72, 1.149, 15.293], [6.596, 7.83, 15.228], [8.194, 9.709, 15.299], [1.873, 10.399, 18.003], [3.307, 4.369, 12.705], [0.046, 2.668, 16.547], [1.886, 9.792, 16.235], [3.529, 2.597, 13.347], [2.584, 7.272, 12.62], [10.299, 6.912, 17.083], [3.911, 7.556, 15.262], [1.93, 2.725, 14.714], [10.489, 1.994, 14.649], [10.187, 6.061, 15.26], [6.638, 6.698, 13.753], [4.086, 9.912, 12.782], [7.186, 8.302, 19.102], [3.346, 5.965, 13.907], [5.897, 7.888, 12.506]]}, "structure_after_r2SCAN": {"cell_angstrom": [10.5, 10.5, 29.0], "elements": "O Si O O Si O O O Si O O O Si Si O O Si O O Si Si Si O O O O O O O Si Si O O Si O Si Si O Si O O O O O O O Si O O Si O Si O Si O Si O O O Si O O O Si O O Si Si O O O O O O Hf O O Hf O Hf O Hf O O Hf O O O O O O Hf O O Hf Hf O O Hf O Hf O O O O O O Hf Hf Hf O Hf O Hf Hf O Hf O O O O Hf O O O Hf Hf O O Hf O O O Hf O O Hf O O O Hf O O O O Zr O O O O O Zr O O O Ti Zr O Zr O O Zr O Ti O O Zr O", "tags": "111010011110011110000000011011011100110100001000111110100110100100001011222122221211212122112121111122112111112221121122112212211222121112221221111111111111111111111111", "positions_angstrom": [[8.504, 9.472, 13.283], [9.614, 9.612, 12.132], [5.939, 6.12, 9.073], [5.727, 4.44, 7.289], [1.632, 8.149, 11.558], [9.86, 3.636, 5.89], [4.069, 10.345, 7.628], [7.387, 7.824, 10.298], [0.851, 1.513, 11.623], [6.882, 3.887, 9.672], [6.347, 10.557, 15.246], [3.89, 1.062, 5.286], [5.192, 7.603, 6.074], [6.001, 1.141, 10.778], [0.884, 4.783, 10.005], [3.176, 5.879, 9.21], [1.56, 6.093, 9.282], [2.062, 2.992, 5.638], [9.553, 6.292, 6.048], [6.739, 4.906, 8.447], [4.602, 10.347, 6.083], [10.162, 10.208, 6.516], [0.714, 2.523, 7.826], [4.682, 3.587, 5.202], [3.867, 2.398, 7.544], [7.346, 1.922, 11.243], [2.31, 1.201, 12.244], [0.279, 1.008, 5.718], [8.937, 2.257, 9.2], [8.458, 8.638, 9.379], [3.622, 2.554, 5.925], [1.193, 7.347, 10.208], [4.715, 1.546, 11.691], [6.0, 8.436, 10.912], [6.201, 0.14, 6.251], [4.479, 6.776, 8.917], [9.756, 5.536, 13.836], [0.784, 1.345, 10.077], [4.22, 1.172, 8.57], [3.333, 0.799, 9.848], [7.399, 4.626, 5.314], [4.439, 8.884, 5.376], [8.222, 4.952, 7.761], [5.248, 6.187, 5.279], [5.699, 1.447, 9.2], [1.017, 6.368, 7.755], [5.783, 4.693, 5.697], [9.318, 7.638, 8.383], [8.346, 6.144, 13.32], [0.1, 4.439, 11.382], [2.242, 9.527, 11.016], [3.367, 0.172, 11.401], [10.205, 0.678, 12.388], [8.778, 4.847, 6.214], [6.193, 10.042, 10.895], [7.301, 9.563, 6.753], [8.658, 9.953, 5.974], [0.675, 3.05, 12.081], [0.285, 8.544, 12.391], [10.303, 7.266, 7.139], [5.066, 2.596, 14.383], [10.142, 0.188, 8.07], [4.367, 7.405, 7.444], [8.071, 3.043, 10.32], [7.586, 9.566, 8.356], [0.325, 8.695, 6.485], [10.347, 1.604, 8.837], [0.586, 2.57, 6.21], [9.055, 4.059, 11.085], [6.732, 8.081, 6.351], [9.234, 9.523, 10.532], [4.688, 7.966, 10.058], [8.805, 9.69, 21.537], [5.305, 6.967, 21.736], [1.806, 8.441, 23.122], [6.842, 2.776, 16.793], [3.547, 2.046, 23.546], [10.552, 0.605, 22.016], [5.298, 4.438, 21.539], [10.552, 5.854, 22.022], [8.807, 8.433, 16.402], [5.307, 8.441, 23.126], [2.522, 7.742, 18.678], [3.331, 5.08, 17.77], [7.053, 0.603, 22.023], [3.586, 10.474, 15.33], [7.051, 2.043, 23.551], [6.943, 5.545, 19.873], [10.555, 9.736, 23.489], [1.803, 6.967, 21.734], [3.625, 5.768, 20.016], [8.794, 5.024, 19.371], [1.802, 1.717, 21.73], [8.66, 0.362, 17.507], [8.799, 3.19, 23.127], [3.322, 1.742, 18.582], [0.858, 5.434, 17.502], [0.513, 0.17, 15.12], [5.139, 4.836, 19.17], [10.346, 8.524, 18.688], [1.8, 3.189, 23.123], [7.058, 9.737, 23.499], [0.235, 5.586, 12.491], [3.529, 2.483, 16.712], [3.555, 7.297, 23.546], [4.662, 2.983, 19.26], [3.513, 10.6, 19.877], [3.592, 7.049, 17.079], [8.721, 2.277, 17.078], [1.6, 9.398, 19.381], [10.552, 2.042, 23.547], [3.553, 5.854, 22.021], [8.804, 6.968, 21.735], [2.019, 3.881, 16.482], [1.855, 5.041, 19.312], [8.802, 1.72, 21.733], [5.379, 1.706, 16.118], [1.669, 8.227, 16.289], [3.557, 9.739, 23.497], [10.556, 7.295, 23.55], [2.684, 5.458, 15.382], [8.85, 9.897, 19.302], [5.31, 9.688, 21.541], [5.303, 1.716, 21.737], [5.6, 5.992, 17.459], [8.806, 8.441, 23.123], [7.052, 5.852, 22.024], [10.559, 5.759, 19.946], [5.043, 0.657, 17.879], [3.552, 0.603, 22.02], [7.043, 4.485, 23.5], [1.809, 9.688, 21.536], [8.964, 3.246, 18.758], [5.299, 3.191, 23.125], [7.073, 0.382, 19.888], [0.079, 0.282, 19.912], [5.49, 9.798, 19.253], [8.794, 4.44, 21.542], [7.057, 7.293, 23.551], [1.8, 4.438, 21.54], [6.963, 7.457, 17.258], [10.545, 4.485, 23.496], [3.548, 4.488, 23.497], [5.529, 5.636, 13.929], [5.039, 8.435, 17.685], [4.903, 9.313, 14.349], [8.58, 6.206, 17.709], [1.84, 3.165, 18.656], [9.595, 3.966, 14.144], [8.728, 1.476, 15.083], [6.66, 7.976, 15.162], [8.333, 9.998, 15.25], [1.97, 10.63, 17.768], [3.43, 4.471, 12.524], [0.138, 2.859, 16.384], [1.914, 10.013, 16.012], [3.594, 2.704, 13.208], [2.624, 7.322, 12.485], [10.394, 7.156, 16.927], [4.021, 7.699, 15.078], [2.004, 2.857, 14.561], [10.528, 2.23, 14.477], [10.302, 6.386, 15.066], [6.754, 6.834, 13.7], [4.124, 9.877, 12.618], [7.264, 8.568, 18.896], [3.523, 6.071, 13.725], [5.893, 7.963, 12.477]]}, "run_times": ["melt and quench of 2 cells with the learned potential PET-MAD, 64 runs (168 atoms): 2,771 to 4,837 s each on 4 vCPUs (AMD EPYC, Intel Xeon).", "r²SCAN relaxation, 128 runs (168 atoms): 106 to 725 s each on 16 vCPUs (AMD EPYC, Intel Xeon).", "HSE06 single point, 4 runs (168 atoms): 511 to 561 s each on 16 vCPUs (AMD EPYC)."]}